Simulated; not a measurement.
{"formula": "Cu2MgGeTe4", "space_group": "I-42m", "property": "point defect", "of": {"defect": "N on Te's site"}, "method": {"name": "HSE06 supercell at one k-point, with the atoms held where r²SCAN+rVV10 left them after a search in PBEsol, and corrected for its size", "program": "VASP 6.6.1, with our DFT code for the band gap and the permittivities, and pydefect 0.10.1 for the correction", "known_error": "Only two deep acceptors' levels were checked, which were 0.06 and 0.13 eV deeper than measured."}, "notes": ["Charges from +1 to −1 were calculated, in a supercell of 48 atoms whose images lie 11.4 Å apart. There, at one mean-value k-point, away from Γ, VASP relaxed eight defect structures with PBEsol, and then, with r²SCAN+rVV10, the best at each charge that the defect held. A relaxation stops, often at its first step in the second functional, once it is predicted to gain under 4 meV more in the first or 8 meV in the second, and that gain is counted. One that runs out of steps may have up to 50 meV left. The size correction (after Kumagai and Oba) uses a static permittivity of 11.1 to 12.3 by axis, from our DFT code's perturbation theory with r²SCAN. That functional gives this crystal a direct gap of only 0.43 eV, so the permittivity is a rough one, from a coarse k-mesh that avoids the points of high symmetry.", "Only the nearest neighbours are listed, so longer bonds may be left out.", "A shallow level's depth isn't the hybrid's own, since the model takes its mass and permittivity from the study in r²SCAN.", "The remaining notes are on the crystal's structure and ground state.", "The ground state's two gaps alone don't show whether spin–orbit coupling has inverted the bands.", "r²SCAN+rVV10 puts Cu's and Ag's filled d levels too high, so such a compound's gap is typically 0.6 to 1.1 eV too narrow, and can close.", "With spin–orbit coupling a gap in r²SCAN+rVV10 is usually too narrow, unless the bands are inverted, so it needn't be nearer the real one than the gap without."], "caution": "Some of these results are doubtful; see the notes after them.", "structure": {"cell": {"a": 6.142, "c": 11.887}, "sites": [["Cu", "4d", 0, 0.5, 0.25], ["Mg", "2a", 0, 0, 0], ["Ge", "2b", 0, 0, 0.5], ["Te", "8i", 0.2379, 0.2379, 0.3636]], "relaxed_in": "r²SCAN+rVV10", "starting_structure": "a calculated one from the Alexandria database"}, "values": {"host_band_gap_eV": 0.88, "stable_charges": [0, -1], "transition_levels": [{"charges": "0/-1", "above_valence_band_eV": 0.05, "below_conduction_band_eV": 0.83, "kind": "shallow acceptor"}]}, "ground_state": {"method": "r²SCAN+rVV10", "program": "our DFT code", "energy_above_hull_meV_per_atom": 31, "magnetic_order": "none"}, "notes_on_the_results": {"notes": ["VASP then ran HSE06 on two of the defect's structures and on the perfect cell, with the atoms held. Those are the states that were stable in r²SCAN or might become so, and the hybrid hasn't tested any other charge. The valence-band top is the perfect cell's highest level, moved by r²SCAN's step from its k-point to the true top, and the gap of 0.9 eV is HSE06's by our DFT code. These values leave out spin–orbit coupling, which narrows the ground state's gap by 0.15 eV.", "As the Fermi level rises through the gap, the defect's charge goes from 0 to −1. (0/−1) is shallow: no deeper state of its hole was found, and a hydrogen-like model with a calculated band mass of 0.45 free-electron masses binds it by roughly 0.046 eV. No positive state was found to be stable in the gap.", "Counting from the valence-band top, the study from r²SCAN+rVV10's energies, in the same gap, has (0/−1) shallow, about 0.046 eV from the valence-band top by a hydrogen-like model.", "At a charge of −1, it has 1 Ge at 1.87 Å, 2 Cu at 1.97 Å and 1 Mg at 2.06 Å, where Te had 2 Cu at 2.56 Å, 1 Ge at 2.63 Å and 1 Mg at 2.79 Å, and lies 0.3 Å off the site, and 2 Cu atoms have moved 0.8 Å towards the defect's site.", "In HSE06 some of the charge is in a band at a charge of 0, so that state is left out.", "These further numbers aren't settled. A state at a charge of 0 isn't counted, since some of the charge is in a band. If it is counted, then by HSE06's own states, at 0 and −1, (0/−1) lies 0.08 eV above the valence-band top. The energy of so spread a hole depends on the cell. At its one k-point, the perfect crystal's highest filled level lies 0.14 eV below the valence-band top, and the hole gains up to 0.10 eV by exchange with itself."]}, "run_times": {"this_property": ["Our DFT code, r²SCAN single point, 2 runs (8 atoms): 12 s (75 k-points) and 17 s (200 k-points) on 4 vCPUs (Intel Xeon 6975P-C).", "Our DFT code, r²SCAN single point with band energies, 3 runs (8 atoms): from 18 s (75 k-points, bands at 4 k-points) to 72 s (5×5×5 k-mesh, bands at 70 k-points) on 4 vCPUs, summing to 1.9 min.", "Our DFT code, HSE06 single point with band energies (8 atoms, 75 k-points, bands at 2 k-points): 58 s on 16 vCPUs (AMD EPYC).", "Our DFT code, HSE06 single point (8 atoms, 75 k-points): 30 s on 16 vCPUs (AMD EPYC).", "Our DFT code, r²SCAN DFPT permittivity and Born charges with their ground state (8 atoms, 32 k-points): 7.1 min on 4 vCPUs (Intel Xeon 6975P-C).", "Our DFT code, r²SCAN DFPT Γ-point phonons with their ground state (8 atoms, 32 k-points): 16 min on 4 vCPUs (AMD EPYC 9R45).", "pydefect, finite-size charge corrections, 8 runs: 2 s each on 4 vCPUs (AMD EPYC), summing to 16 s.", "Its runs, timed or not, include those on the perfect crystal, and the semilocal search for the defect's structures."]}}